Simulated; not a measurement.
{"material": "amorphous HfAl₂O₅", "defect": "Si in place of Al", "method": "These results are calculated by density functional theory, in the hybrid HSE06 unless a key names another functional. The film is modelled by 6 periodic cells, with no surface, which were chosen from 8 for a low energy and a wide gap. First the learned potential PET-MAD-S 1.6 quenched them from the melt at about 70 K/ps, with springs to keep hot anions from pairing. r²SCAN then aged each by keeping whichever of over 100 local disturbances lowered it, and r²SCAN+rVV10 relaxed it to zero stress. Plain r²SCAN then relaxed its atoms once more. Each site is a random Al atom of a cell. The film only relaxes about the defect, and isn't melted or annealed with it, so an impurity that was there during growth may be bonded otherwise. Our plane-wave PAW DFT code relaxed each charge at fixed volume and spin, first in r²SCAN (500 eV) from distorted starts and from the neighbouring charges' structures, and then in HSE06 (450 eV) from the best of those, at the k-point (¼, ¼, ¼), with Γ too for the band edges. Spin–orbit coupling and zero-point motion are left out. Charged cells have Kumagai and Oba's correction, and vertical levels that of Gake et al., both in our own code, with the film's dielectric constants from perturbation theory in r²SCAN, at Γ in one to three of its cells.", "known_error": "In our tests, mostly on vacancies, H and main-group guests in oxides and nitrides, a site's thermodynamic level in HSE06 moved by 0.05 eV in VASP at the same structures (root mean square), by 0.2 in a cell four times as large, and by 0.2 with 60% more starts, which moved a mean of six sites by 0.1. Most hardly moved, and a few by 1 eV or more. Those starts moved HSE06's vertical levels by 0.4 eV, and formation energies in both HSE06 and r²SCAN by 0.2, apart from two sites in Si₃N₄. Where we compared them, HSE06's gaps of such cells lay from about 1.5 eV under measured ones (SiO₂ and AlN) to about 1 over (Nb₂O₅), so whether a level near an edge is in a real film's gap isn't settled.", "check_against_measurements": "In HSE06, eleven vertical levels in amorphous oxides were 0.9 eV from measured absorption, photoemission and detrapping energies (root mean square), which misses our bar of 0.6, though an absorption also has the attraction that these leave out. The error in a change was 1.2 eV, against 2.1 for predicting none. HSE06's thermodynamic levels in two silicate glasses failed against redox potentials in melts: under 80% of pairs were in order, and changes were worse than predicting none. A melt compensates each charge and these cells don't, and the errors follow the defect's charge, by about 1 eV for each unit.", "definitions": "A level is the Fermi level at which two relaxed charges are equal in energy, whatever barrier lies between them. A vertical level keeps the atoms of its first charge, and has no attraction between electron and hole. Each method's edges are its own highest filled and lowest empty levels of the same cell with nothing added. They can be tail states, and they and the film's own traps can lie on the miscoordinated atoms that a fast quench leaves. U is the level at which a charge gains an electron less that at which it loses one. It is given only at sites where every carrier is on or beside the defect, and the spin on the Si changes in both steps with no bond between anions made or broken, so its mean needn't be the difference of the mean levels. A carrier counts as spread if under about half of it lies in a sphere of 15 atoms' volume. So small a cell can't hold a shallow, hydrogen-like state. A state with no unpaired electron is spin-restricted. Each method has its own state of each charge, which is the lowest that it found, except that one with a spread carrier has to be 0.7 eV lower to count, and one with a carrier trapped elsewhere 0.5 eV. Charges that weren't tried can be lower, as the film itself can trap further carriers. A bond is any contact within 0.45 Å of the covalent radii's sum that no third atom bridges at over 80°. Formation energies have the Fermi level at the method's own valence edge, and exchange atoms with Si and fcc Al. They leave out what the glass itself gained, where undoing the defect shows a gain. If the Si held all the change, its formal valence would be the charge plus 3. An atom's spin or share is that in its Voronoi cell.", "charges_tried": ["+1", "0", "−1"], "site": "6 of 6", "place_angstrom": [4.8, 5.66, 8.22], "bonds_of_the_Al_that_was_there_in_r2scan": "O at 1.79, O at 1.85, O at 1.85, O at 1.87, O at 1.88 Å", "the_host_cells_atoms_by_number_of_bonds_in_r2scan": {"Al": {"4": 12, "5": 16}, "Hf": {"5": 1, "6": 6, "7": 6, "8": 1}, "O": {"2": 1, "3": 59, "4": 10}}, "structure_before_relaxing_made_from_the_r2scan_host": {"lattice_angstrom": [[10.791, 0.1, -0.042], [0.098, 10.955, 0.252], [-0.041, 0.252, 10.757]], "positions_angstrom": {"Al1": [6.26, 1.24, 0.0], "Al2": [2.2, 8.17, 2.0], "Al3": [8.25, 2.68, 8.55], "Al4": [1.73, 4.39, 8.65], "Al5": [5.03, 7.85, 1.93], "Al6": [6.22, 3.87, 6.17], "Al7": [8.32, 8.06, 10.44], "Al8": [5.21, 2.36, 2.54], "Al9": [2.79, 6.66, 9.93], "Al10": [5.79, 10.55, 2.61], "Al11": [7.37, 8.32, 4.0], "Al12": [9.44, 3.88, 0.47], "Al13": [7.8, 1.38, 5.52], "Al14": [8.97, 5.98, 2.09], "Al15": [10.79, 7.15, 8.44], "Al16": [3.87, 10.4, 11.01], "Al17": [1.21, 5.73, 1.28], "Al18": [8.58, 11.52, 2.58], "Al19": [5.78, 8.23, 9.68], "Al20": [8.44, 5.61, 4.8], "Al21": [10.71, 4.69, 6.47], "Al22": [3.26, 4.06, 3.18], "Al23": [4.01, 8.1, 4.74], "Al24": [6.09, 8.08, 6.47], "Al25": [1.66, 9.48, 9.8], "Al26": [0.92, 7.46, 5.62], "Al27": [5.47, 5.59, 3.84], "Hf28": [10.23, 8.89, 2.64], "Hf29": [9.37, 9.44, 5.95], "Hf30": [7.17, 10.64, 8.34], "Hf31": [10.33, 0.57, 7.71], "Hf32": [10.05, 2.88, 3.55], "Hf33": [2.32, 0.38, 2.7], "Hf34": [3.43, 1.25, 8.37], "Hf35": [2.83, 5.14, 5.9], "Hf36": [5.97, 4.76, 0.58], "Hf37": [10.67, 1.09, 0.13], "Hf38": [4.91, 0.54, 5.57], "Hf39": [1.71, 1.91, 5.59], "Hf40": [2.41, 3.09, 0.57], "Hf41": [7.77, 5.65, 8.47], "O42": [0.86, 5.72, 5.5], "O43": [2.72, 6.77, 0.94], "O44": [7.21, 1.45, 9.35], "O45": [5.57, 7.2, 4.8], "O46": [9.09, 5.53, 6.43], "O47": [10.81, 8.14, 6.98], "O48": [5.6, 0.9, 3.52], "O49": [2.68, 7.49, 5.71], "O50": [5.9, 4.79, 9.34], "O51": [7.29, 10.73, 6.12], "O52": [8.58, 4.13, 9.64], "O53": [1.34, 9.62, 2.91], "O54": [8.56, 1.6, 7.09], "O55": [5.67, 6.25, 2.12], "O56": [6.11, 2.66, 1.03], "O57": [10.48, 11.08, 5.95], "O58": [9.45, 4.78, 3.56], "O59": [13.15, 9.38, 0.61], "O60": [-0.23, 8.3, 4.61], "O61": [5.24, 0.49, 7.6], "O62": [3.12, 10.33, 9.27], "O63": [6.23, 6.52, 7.42], "O64": [3.43, 2.3, 2.33], "O65": [1.74, 5.21, 10.32], "O66": [4.63, 0.95, 10.21], "O67": [6.18, 8.89, 2.85], "O68": [10.48, 3.11, 5.49], "O69": [4.88, 9.38, 5.66], "O70": [2.99, 0.43, 4.6], "O71": [7.94, 4.74, 1.31], "O72": [0.72, 7.22, 2.28], "O73": [6.04, 8.93, 8.05], "O74": [3.65, 8.19, 3.02], "O75": [0.9, 1.64, 3.52], "O76": [6.84, 4.92, 4.86], "O77": [8.54, 1.55, 3.9], "O78": [2.66, 2.94, 9.29], "O79": [6.27, 2.23, 5.59], "O80": [9.27, 2.2, 1.54], "O81": [0.21, 5.32, 8.19], "O82": [8.55, 9.76, 3.69], "O83": [9.18, 7.19, 9.13], "O84": [7.08, 11.22, 1.61], "O85": [5.12, 3.91, 3.25], "O86": [10.29, 5.37, 1.04], "O87": [3.62, 1.88, 6.47], "O88": [7.38, 3.86, 7.48], "O89": [9.89, 10.69, 1.68], "O90": [5.02, 8.71, 0.38], "O91": [1.57, 3.71, 6.96], "O92": [3.66, 5.63, 4.08], "O93": [1.4, 7.78, 9.37], "O94": [8.26, 6.88, 3.54], "O95": [2.59, 3.49, 4.71], "O96": [9.1, 9.95, 7.92], "O97": [0.3, 10.55, 9.79], "O98": [7.71, 8.2, 5.74], "O99": [4.42, 7.06, 9.39], "O100": [9.05, 7.74, 1.29], "O101": [0.27, 3.23, 10.95], "O102": [1.8, 1.01, 0.75], "O103": [1.81, 4.34, 2.19], "O104": [6.94, 6.92, 10.24], "O105": [2.96, 5.63, 8.12], "O106": [7.37, 9.47, 10.03], "O107": [9.83, 1.94, 9.12], "O108": [1.49, 0.99, 7.46], "O109": [4.17, 10.64, 2.01], "O110": [4.07, 4.28, 0.65], "O111": [4.7, 4.6, 6.67], "Si112": [4.8, 5.66, 8.22]}}, "gap_in_hse06_ev": 5.51, "gap_in_r2scan_ev": 4.44, "levels": [{"charges": "+1/0", "above_valence_edge_in_hse06_ev": 4.94, "below_conduction_edge_in_hse06_ev": 0.57, "above_valence_edge_in_r2scan_ev": 4.07}, {"charges": "0/−1", "above_valence_edge_in_hse06_ev": 4.49, "below_conduction_edge_in_hse06_ev": 1.02, "above_valence_edge_in_r2scan_ev": 3.67}, {"charges": "+1/−1", "above_valence_edge_in_hse06_ev": 4.71, "below_conduction_edge_in_hse06_ev": 0.79, "above_valence_edge_in_r2scan_ev": 3.87}], "vertical_levels": [{"from_charge": "0", "to_charge": "+1", "above_valence_edge_in_hse06_ev": 3.21, "below_conduction_edge_in_hse06_ev": 2.3}, {"from_charge": "−1", "to_charge": "0", "above_valence_edge_in_hse06_ev": 1.4, "below_conduction_edge_in_hse06_ev": 4.11}], "u_by_charge_in_hse06_ev": {"0": -0.46}, "states_in_hse06": [{"charge": "+1", "unpaired_electrons": 0, "lowest_of_the_charges_tried_at_fermi_levels": "below 4.71 eV", "formation_energy_in_r2scan_ev": -0.94, "correction_included_in_hse06_ev": 0.18, "bonds_of_the_added_Si": "O at 1.66, O at 1.72, O at 1.73, O at 1.78, O at 1.78 Å", "unpaired_electrons_tried_in_either_method": [0], "starts": {"HSE06": 1, "r²SCAN": 7}, "largest_force_ev_per_angstrom": 0.032, "relaxed_positions_of_atoms_that_moved_over_0.15_angstrom": {"O50": [5.75, 4.8, 9.27]}}, {"charge": "0", "unpaired_electrons": 1, "carriers": "on or beside the defect", "formation_energy_in_r2scan_ev": 3.13, "bonds_of_the_added_Si": "O at 1.71, O at 1.75, O at 1.76, O at 1.77, O at 1.79 Å", "atoms_with_most_spin": [{"atom": "Hf35", "spin": 0.22, "from_the_added_atom_angstrom": 2.9, "bonds": "O at 2.06, O at 2.10, O at 2.11, O at 2.18, O at 2.24, O at 2.31, O at 2.31 Å"}, {"atom": "Si112", "spin": 0.19}], "other_minima": [{"uncorrected_energy_over_this_in_hse06_ev": -0.3, "unpaired_electrons": 1, "carriers": "some trapped elsewhere in the film"}], "unpaired_electrons_tried_in_either_method": [1], "starts": {"HSE06": 2, "r²SCAN": 10}, "largest_force_ev_per_angstrom": 0.045, "relaxed_positions_of_atoms_that_moved_over_0.15_angstrom": {"Hf35": [2.89, 5.31, 5.96], "O45": [5.7, 7.25, 4.63], "O49": [2.58, 7.58, 5.6], "O50": [5.78, 4.87, 9.22], "O95": [2.7, 3.6, 4.76], "O105": [3.06, 5.56, 8.25], "O111": [4.74, 4.54, 6.83]}}, {"charge": "−1", "unpaired_electrons": 0, "carriers": "on or beside the defect", "lowest_of_the_charges_tried_at_fermi_levels": "above 4.71 eV", "formation_energy_in_r2scan_ev": 6.8, "correction_included_in_hse06_ev": 0.1, "bonds_of_the_added_Si": "O at 1.67, O at 1.74, O at 1.77, Hf at 2.91 Å", "other_minima": [{"uncorrected_energy_over_this_in_hse06_ev": 0.24, "unpaired_electrons": 0}, {"uncorrected_energy_over_this_in_hse06_ev": 0.35, "unpaired_electrons": 2, "carriers": "some trapped elsewhere in the film"}], "unpaired_electrons_tried_in_either_method": [0, 2], "starts": {"HSE06": 3, "r²SCAN": 18}, "largest_force_ev_per_angstrom": 0.032, "relaxed_positions_of_atoms_that_moved_over_0.15_angstrom": {"Al9": [3.15, 6.1, 10.34], "Hf34": [3.47, 1.4, 8.38], "Hf36": [5.92, 4.97, 0.44], "Hf40": [2.25, 3.05, 0.64], "O43": [2.66, 6.66, 1.08], "O50": [5.91, 4.69, 9.2], "O56": [6.01, 2.77, 0.93], "O63": [6.5, 6.52, 7.26], "O65": [1.58, 5.16, 10.38], "O78": [2.21, 2.78, 9.41], "O80": [9.12, 2.18, 1.57], "O85": [5.08, 3.99, 3.12], "O90": [5.11, 8.85, 0.39], "O99": [4.69, 6.85, 10.12], "O101": [0.15, 3.19, 11.19], "O104": [7.09, 6.83, 10.17], "O105": [3.26, 5.24, 8.44], "O110": [3.94, 4.34, 0.39], "O111": [4.79, 4.46, 6.69], "Si112": [4.59, 4.08, 8.38]}}]}